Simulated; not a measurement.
{"formula": "Ga2AlN3", "space_group": "Imm2", "property": "point defect", "of": {"defect": "N on Ga's site"}, "method": {"name": "r²SCAN supercell at one k-point, searched from several starting structures in PBEsol, corrected for its size, and set against HSE06's band edges", "program": "VASP 6.6.1, with our DFT code for the band edges and the permittivity, and pydefect 0.10.1 for the correction", "known_error": "This sort of defect wasn't checked systematically, but donors' levels deeper than 0.1 eV were 0.4 eV from measured ones on average, and anion vacancies' 0.6 eV; formation energies were 0.5 eV off for Schottky and Frenkel pairs, nearly all in halides, and a like calculation of neutral oxygen vacancies was 0.8 eV off."}, "notes": ["N₂ is taken as no richer than at 1000 K and 1 bar, and all else is at 0 K.", "The remaining notes are on the crystal's structure and ground state.", "The gap in r²SCAN is typically 20 to 30% too narrow, by our tests."], "caution": "Some of these results are doubtful; see the notes after them.", "values": {"host_band_gap_eV": 3.77, "stable_charges": [2, 1, 0, -1, -2], "transition_levels": [{"charges": "+2/+1", "above_valence_band_eV": 0.73, "below_conduction_band_eV": 3.03}, {"charges": "+1/0", "above_valence_band_eV": 2.2, "below_conduction_band_eV": 1.57}, {"charges": "0/-1", "above_valence_band_eV": 2.21, "below_conduction_band_eV": 1.56}, {"charges": "-1/-2", "above_valence_band_eV": 3.7, "below_conduction_band_eV": 0.06}], "formation_energy_with_fermi_level_at_valence_band_top_eV": {"+2": 6.22, "+1": 6.95, "0": 9.15, "-1": 11.36, "-2": 15.06}, "formation_energy_with_fermi_level_in_mid_gap_eV": 8.83, "growth_for_these_energies": {"favours_the_defect": "most", "chemical_potentials_from_elements_at_0_K_eV": {"N": -1.03, "Ga": -0.28}, "in_equilibrium_with": ["the phases into which the crystal would decompose, in its place", "N₂ gas at 1000 K and 1 bar", "solid GaN from the Materials Project"]}, "opposite_growth": {"chemical_potentials_from_elements_at_0_K_eV": {"N": -1.31, "Ga": 0.0}, "in_equilibrium_with": ["the phases into which the crystal would decompose, in its place", "elemental Ga", "solid GaN from the Materials Project"], "adds_to_formation_energy_eV": 0.55}, "unpaired_electrons": {"+2": 0, "+1": 1, "0": 0, "-1": 1, "-2": 0}, "capture_of_a_carrier": {"charge_before": 0, "captures": "hole", "zero_phonon_line_eV": 2.2, "relaxation_energy_eV": 0.47, "mean_phonon_energy_meV": 73, "huang_rhys_factor": 6.5, "classical_barrier_to_nonradiative_capture_eV": 1.58, "emission_peak_if_radiative_eV": 1.73, "emission_width_at_300_K_eV": 0.46}}, "structure": {"cell": {"a": 3.151, "b": 9.453, "c": 4.451}, "sites": [["Ga", "4d", 0, 0.3341, 0], ["Al", "2a", 0, 0, 0.0011], ["N", "2b", 0, 0.5, 0.7377], ["N", "4d", 0, 0.1627, 0.7565]], "relaxed_in": "r²SCAN", "starting_structure": "a calculated one from the Alexandria database"}, "ground_state": {"method": "r²SCAN", "program": "our DFT code", "energy_above_hull_meV_per_atom": 13, "magnetic_order": "none"}, "notes_on_the_results": {"notes": ["Charges from +2 to −2 were calculated, in a supercell of 72 atoms whose images lie 9.5 Å apart. There, at one mean-value k-point, away from Γ, VASP relaxed 19 defect structures with PBEsol, and then, with r²SCAN, the best at each charge that the defect held. A relaxation stops, often at its first step in the second functional, once it is predicted to gain under 4 meV more in the first or 8 meV in the second, and that gain is counted. One that runs out of steps may have up to 50 meV left. The size correction (after Kumagai and Oba) uses a static permittivity of 9.2.", "Aligned by the mean electrostatic potential, HSE06's valence-band top lies 0.60 eV below r²SCAN's, and its conduction-band bottom 0.22 eV above r²SCAN's, whose gap is 2.95 eV with the supercell's settings. Unless it is said below, a deep level stays put while those edges move, so its depth changes by that edge's shift.", "At a charge of +2, it has 4 N at 1.53 to 1.62 Å, where Ga had 4 N at 1.95 Å. At a charge of +1, with one unpaired electron and 74% of the atoms' spin on two N, it has 3 N at 1.48 Å, where Ga had 4 N at 1.95 Å (of which 1 N is now 2.45 Å away), and lies 0.3 Å off the site. At a charge of 0, it has 3 N at 1.54 Å, where Ga had 4 N at 1.95 Å (of which 1 N is now 2.60 Å away), and lies 0.3 Å off the site. At a charge of −1, with one unpaired electron and 60% of the atoms' spin on one N, it has 2 N at 1.48 Å, where Ga had 4 N at 1.95 Å (of which 2 N are now 2.46 to 3.07 Å away), and lies 1.1 Å off the site. At a charge of −2, it has 2 N at 1.51 Å, where Ga had 4 N at 1.95 Å (of which 2 N are now 2.65 to 3.17 Å away), and lies 1.1 Å off the site.", "These energies put the crystal 13 meV per atom above its competing phases of other formulas, which is within the functional's error, so it is taken as level with them, which narrows the chemical potentials' range or fixes them.", "At a charge of 0 the defect can capture a hole from the valence-band top, which frees 2.20 eV. The atoms then move, by 1.2 amu^½ Å in mass-weighted distance, and give 0.47 eV to phonons, so the emission peaks at 1.73 eV. Of that relaxation, 0.17 eV is the correction for the cell's size, mostly for the ions' polarisation beyond it. The motion and its forces are only those within the cell. By the forces that set off that motion, the phonons' mean energy is 73 meV, and so the Huang–Rhys factor is 6.5. That makes the band 0.44 eV wide at half its height in the cold, and 0.46 eV at 300 K. The two states' parabolas cross 1.6 eV up, which is the classical barrier to capture without light. Any error in HSE06's gap passes into these energies. Stiff modes rule the phonons' mean energy, so the Huang–Rhys factor is a lower bound. In our tests in GaN, this method's emission peaks were 0.15 to 0.9 eV too low.", "That near the conduction-band bottom, and at so high a charge, (−1/−2) may not lie in the gap at all, given the error of the correction for the cell's size.", "The level (−1/−2) lies inside r²SCAN's own conduction band, and would leave the gap if it moved with that edge to HSE06's. The charge 0 is stable by only 0.01 eV, which is within this method's error, so it may not be stable at all. Only the nearest neighbours are listed, so longer bonds may be left out. HSE06 often makes so wide a gap too narrow, by a few tenths of an eV or, in the widest, by over 2 eV, so levels may lie further from one edge or both than is given, and one just inside the true gap may be missed. The edges' error also passes into the formation energies of charged states, and of those with a shallow or localised carrier."]}, "run_times": {"this_property": ["Our DFT code, r²SCAN single point (6 atoms, 135 k-points): 6 s on 4 vCPUs (Intel Xeon Platinum 8488C).", "Our DFT code, HSE06 single point (6 atoms, 135 k-points): 12 s on 16 vCPUs (AMD EPYC).", "Our DFT code, r²SCAN single point with band energies (6 atoms, 243 k-points, bands at 4 k-points): 9 s on 4 vCPUs (Intel Xeon Platinum 8175M).", "Our DFT code, r²SCAN DFPT Γ-point phonons, permittivity and Born charges with their ground state (6 atoms, 240 k-points, further k-points of its own for the field's response): 40 s on 4 vCPUs (Intel Xeon 6975P-C).", "pydefect, finite-size charge corrections, 20 runs: 2 to 3 s each on 4 vCPUs (AMD EPYC), summing to 47 s.", "Its runs, timed or not, include those on the perfect crystal, and any on an element, but not those behind its hull of competing phases."]}}